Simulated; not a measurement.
{"step": "Al(Me-amd)(CH3)2* → Al(Me-amd)(CH3)* + CH3*", "abbreviations": {"Me-amd": "N,N'-dimethylacetamidinate, C4H9N2"}, "face": "Rh(111)", "about": "Part of a network of reactions for the thermal atomic layer deposition of Rh on itself. The slab was cut from the crystal at rev-vdW-DF2's lattice (a = 3.811 Å), and is 6.6 Å thick, with its lowest 50% of atoms held. In rev-vdW-DF2's tests of this slab with Cl, CO and an adatom, a finer k-mesh than the energies' moved an energy of adsorption by up to 0.01 eV (0.6%), a wider cell (where the site was the same) by 0.04 eV (2.1%), and more held layers by 0.06 eV (3.0%), where the percentages are of those energies' mean size. The clean slab has no moment in rev-vdW-DF2, but r²SCAN+rVV10 has a magnetic state that is 3 meV an atom lower, which isn't used.", "method": "Plane-wave PAW DFT in our DFT code. rev-vdW-DF2 made the structures and vibrations, from starts that learned potentials proposed, and r²SCAN+rVV10, optB88-vdW and RPBE are single points on those structures. optB88-vdW is close kin to rev-vdW-DF2, so their agreement shows little, and RPBE has no dispersion, so it binds large fragments too weakly. A star marks what is adsorbed. Each fragment is alone in its cell on a clean face, where a film that grows is crowded and rough. Energies are electronic, with no zero-point energy unless they say so. The slab is Rh64, with its lowest 32 atoms held, in a cell of 1.01 nm² by 25 Å, with a dipole correction. Its k-mesh is 2×2 shifted for structures and 3×3 shifted for energies, which are extrapolated from a Gaussian smearing of 0.2 eV. Each energy had a search for lower electronic states. rev-vdW-DF2's also tested for a magnet, and the other methods have spin only where it found one. Wavenumbers are with the slab held still, so by the reduced mass the stretch of a bond to one of its atoms is too low, by up to about half where that atom is much the lighter. Reactants and products are each at their lowest found, and apart, from runs that aren't among those timed here. Free molecules and solids were relaxed in rev-vdW-DF2 too, in cells and meshes of their own, and each method has one cutoff for them and the slab. Atoms count as bonded within 1.22 times the sum of their covalent radii plus 0.1 Å, and hollows of different stacking aren't told apart.", "search": "The learned potential PET-MAD began 18 scans and 40 guesses with the bonds half made, and refined the lowest, which it also tried at 24 other places. Another learned potential climbed from 32 copies of the lowest tops. DFT tried 2 of the lowest paths, and a lower one may exist. Moves between sites and conformers are taken to be faster than the step. One calculator jumped between all these structures, which is the likely cause of any warning on its trajectory's energy.", "known_errors": ["Against 15 barriers of small molecules on Ru, Rh, Ir and NiAl, derived from measurements (three are those of functionals that match molecular beams, one of them RPBE), the mean absolute error was 0.41 eV (46% of the mean size) in rev-vdW-DF2, 0.50 (55%) in r²SCAN+rVV10, 0.35 (39%) in optB88-vdW and 0.16 (18%) in RPBE. On average rev-vdW-DF2 put the 7 from the gas 0.56 eV (77%) too low, the 5 splittings on the surface 0.29 eV (31%) too low and the 3 recombinations 0.28 eV (22%) too high. In rev-vdW-DF2, 29 differences between them of over 0.2 eV (0.87 on average) were 58% off, and 86% had the right sign. So rev-vdW-DF2 missed our pass mark (0.2 eV and 25%, with differences under 50% off and 85% right in sign). RPBE met it. Trends between faces are barely tested. No measured case had a halogen, a precursor or a large ligand, or was on Mo or a silicide.", "In all 26 whole reactions that were checked against tabulated enthalpies (of metal halides, carbonyls and RuO₄), all four methods put the way from the gaseous precursor to the film too far uphill, by a mean 1.6 to 1.9 eV a molecule (47% to 57% of the mean size). Their spread doesn't show this error, and how it's shared among the steps is unknown.", "A random 162 steps were searched again on PET-MAD alone, about three times as hard and from another seed. In rev-vdW-DF2 its top was over 0.1 eV lower (about 14% of a typical barrier) in 24, and that much higher in 11. Only 10 of the lower ones were converged saddles that lead to the products, and those were at most 0.5 eV lower.", "As a test of the program alone, VASP made r²SCAN+rVV10 single points on the same structures for 1099 steps of smaller fragments without spin. Its barriers differed from our DFT code's by a mean 0.004 eV (0.6% of their mean size), and by at most 0.03."], "outcome": "The top is a saddle that was converged on DFT's forces, with a negative curvature along its mode. DFT relaxations from its two sides gave the structures before and after it. Those could stop at 0.05 eV/Å, so either may be a shelf and no true minimum.", "top_above_the_reactants_eV": {"rev-vdW-DF2": 0.25, "r²SCAN+rVV10": 0.3, "optB88-vdW": 0.28, "RPBE": 0.43, "range": "0.18 eV, 57% of their mean size (0.05 eV without RPBE)"}, "top_above_the_free_molecule_eV": {"rev-vdW-DF2": -2.24, "r²SCAN+rVV10": -2.72, "optB88-vdW": -2.21, "RPBE": 0.31, "range": "3.03 eV, 162% of their mean size (0.51 eV without RPBE)", "signs": "differ, but only by RPBE's"}, "reaction_energy_eV": {"rev-vdW-DF2": -0.47, "r²SCAN+rVV10": -0.49, "optB88-vdW": -0.33, "RPBE": -0.21, "range": "0.28 eV, 75% of their mean size (0.16 eV without RPBE)", "signs": "agree"}, "rates": {"about": "By transition-state theory, at kT/h over the highest in free energy of the top and the two sides, with no tunnelling, diffusion or count of equivalent paths. Where two fragments meet, a constant is per site, and is to be multiplied by both coverages. The adsorbate's atoms vibrate harmonically on a rigid slab, with imaginary modes and those under 50 cm⁻¹ raised to that, which understates the entropy of what is loosely bound.", "°C": [200, 300, 400], "forward": {"rev-vdW-DF2_zero_point_change_to_the_top_eV": -0.06, "rev-vdW-DF2_prefactor_over_the_top_at_300_°C_per_s": "3.6e+12", "log10_rate_constant_per_s": {"rev-vdW-DF2": [10.5, 10.9, 11.2], "r²SCAN+rVV10": [10.0, 10.5, 10.8], "optB88-vdW": [10.2, 10.7, 11.0], "RPBE": [8.6, 9.3, 9.8], "range": [1.9, 1.6, 1.4], "range_without_RPBE": [0.5, 0.4, 0.4]}}, "backward": {"rev-vdW-DF2_zero_point_change_to_the_top_eV": 0.04, "rev-vdW-DF2_prefactor_over_the_top_at_300_°C_per_s": "1.3e+13", "log10_rate_constant_per_s": {"rev-vdW-DF2": [5.0, 6.5, 7.5], "r²SCAN+rVV10": [4.4, 5.9, 7.0], "optB88-vdW": [6.2, 7.4, 8.3], "RPBE": [5.8, 7.1, 8.0], "range": [1.8, 1.5, 1.3], "range_without_RPBE": [1.8, 1.5, 1.3]}}, "from_the_gas": {"about": "Of an ideal gas that is trapped at every collision, and then either leaves or takes this step, on 15 sites a nm².", "collisions_per_site_and_s_at_10_Pa": [6800.0, 6200.0, 5700.0], "log10_chance_per_collision": {"rev-vdW-DF2": [0.0, 0.0, 0.0], "r²SCAN+rVV10": [0.0, 0.0, 0.0], "optB88-vdW": [0.0, 0.0, 0.0], "RPBE": [-11.8, -11.2, -10.7], "range": [11.8, 11.2, 10.7], "range_without_RPBE": [0.0, 0.0, 0.0]}}}, "in_rev-vdW-DF2": {"apart": {"Al(Me-amd)(CH3)2*": "Al to 3 Rh; C to 1 Rh; N to 1 Rh (×2)", "Al(Me-amd)(CH3)*": "Al to 3 Rh; N to 1 Rh (×2); C to 1 Rh", "CH3*": "C to 3 Rh"}, "along_the_path": {"before": {"eV_against_the_top_on_the_structures_mesh": -0.26, "parting_Al1–C6_Å": 2.29, "bonded": "Al to 3 Rh; C to 1 Rh; N to 1 Rh (×2)"}, "top": {"eV_against_the_top_on_the_structures_mesh": 0.0, "parting_Al1–C6_Å": 2.45, "bonded": "Al to 3 Rh; C to 1 Rh (×2); N to 1 Rh (×2)"}, "after": {"eV_against_the_top_on_the_structures_mesh": -0.51, "parting_Al1–C6_Å": 3.43, "bonded": "Al to 3 Rh; C to 1 Rh (×2); N to 1 Rh (×2)"}}, "at_the_top": {"bonds_to_the_slab_Å": {"Al1–Rh(s)": [2.44, 2.63, 2.69], "C6–Rh(s)": [2.13], "N14–Rh(s)": [2.13], "C15–Rh(s)": [2.37], "N20–Rh(s)": [2.02]}, "own_bonds_Å": {"Al1–C2": 1.97, "Al1–C6": 2.45, "Al1–N14": 1.98, "C10–N14": 1.47, "N14–C15": 1.44, "C15–C16": 1.51, "C15–N20": 1.39, "N20–C21": 1.46}, "bader_charge_e": 0.47, "bader_charges_e": {"Al1": 2.19, "C2": -0.68, "C6": -0.31, "C10": 0.31, "N14": -1.19, "C15": 0.67, "C16": 0.02, "N20": -0.99, "C21": 0.33}, "work_function_eV": {"clean": 5.43, "with_it": 4.16}, "d_band_centre_of_the_bonded_atoms_when_clean_eV": -1.77, "largest_move_of_a_slab_atom_Å": 0.26, "wavenumbers_cm-1": "70i 59 81 89 95 103 104 137 156 166 183 207 227 245 251 259 291 298 314 342 395 412 420 479 500 579 620 631 651 666 702 740 894 974 1010 1050 1072 1081 1100 1127 1160 1187 1199 1272 1342 1360 1377 1382 1395 1397 1402 1407 1410 1413 1418 1426 1445 2801 2828 2833 2890 2903 2921 2921 2922 2991 2996 2997 3000 3014 3014 3051", "structure_Å": "Al1 0.00 0.00 2.08; C2 -0.96 -0.27 3.78; H3 -1.76 0.48 3.90; H4 -1.43 -1.26 3.78; H5 -0.29 -0.20 4.65; C6 0.30 2.41 2.35; H7 -0.69 2.66 2.75; H8 0.80 1.75 3.09; H9 0.94 3.32 2.36; C10 2.96 0.08 2.76; H11 3.95 -0.22 2.36; H12 2.84 1.15 2.55; H13 2.96 -0.07 3.86; N14 1.87 -0.67 2.14; C15 1.96 -2.10 2.22; C16 2.93 -2.69 3.22; H17 2.60 -2.47 4.26; H18 2.99 -3.77 3.10; H19 3.94 -2.28 3.09; N20 0.72 -2.69 2.06; C21 0.38 -3.85 2.88; H22 0.99 -4.74 2.65; H23 -0.67 -4.11 2.70; H24 0.51 -3.60 3.95; Rh(s) -1.20 -0.37 -0.01; Rh(s) 1.63 -0.36 0.05; Rh(s) 0.19 1.97 0.26; Rh(s) 2.89 -2.70 0.13; Rh(s) 0.18 -2.71 0.11"}}, "notes": ["No barrier was sought between the gas and its adsorbed state."], "run_times": ["a search for a fragment's poses with the learned potential PET-MAD (88 atoms): 820 s on 16 vCPUs (AMD EPYC).", "a search for a step's saddles with the learned potential PET-MAD (88 atoms): 1,171 s on 16 vCPUs (Intel Xeon).", "rev-vdW-DF2 search for a saddle and its ends in our DFT code, with the learned potential PET-MAD choosing the steps, 4 runs (88 atoms): 361 to 880 s each on 16 vCPUs (AMD EPYC, Intel Xeon).", "rev-vdW-DF2 relaxation of a slab in our DFT code (64 atoms): 27 s on 16 vCPUs (AMD EPYC).", "rev-vdW-DF2 single point on a slab in our DFT code, with a search for lower electronic states, 3 runs (64 to 88 atoms): 18 to 474 s each on 16 vCPUs (AMD EPYC).", "r²SCAN+rVV10 single point on a slab in our DFT code, with a search for lower electronic states, 2 runs (64 to 88 atoms): 101 to 151 s each on 16 vCPUs (AMD EPYC).", "optB88-vdW single point on a slab in our DFT code, with a search for lower electronic states, 2 runs (64 to 88 atoms): 40 to 59 s each on 16 vCPUs (AMD EPYC).", "RPBE single point on a slab in our DFT code, with a search for lower electronic states, 2 runs (64 to 88 atoms): 29 to 74 s each on 16 vCPUs (AMD EPYC, Intel Xeon).", "searches for saddles and their ends with a learned potential, and not DFT (88 atoms): 18 s on one shared H100.", "rev-vdW-DF2 force constants of an adsorbate by finite differences in our DFT code, 4 runs (88 atoms): 844 to 1,127 s each on 16 vCPUs (Intel Xeon)."]}